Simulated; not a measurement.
{"formula": "ScCo2Al", "space_group": "Pmma", "property": "orbital make-up of the electronic states", "method": {"name": "r²SCAN, with Löwdin's projections of the states", "program": "our DFT code", "known_error": "In our tests on 61 crystals, our DFT code and VASP agreed within 0.05 eV on a centre and 1 point on a share nine times in ten, but another choice of orbitals often changes a share by 10 to 60% of itself, and typically moves a centre by 0.1 eV, or by 0.3 for an early metal's d and 0.7 for a metal's p."}, "notes": ["Our DFT code projects the states on free atoms' orbitals, made orthogonal by Löwdin's method, and our own script averages over energy, so counts and shares are approximate.", "A shell's centre is the mean energy of the middle 80% of its filled states, over all its element's atoms, and its marks are the means around their 10% and 90% points. Its count includes its share of the bonds, so a formally empty shell has one too.", "Energies are from the Fermi level, and states are counted down to −12 eV, or −17 for Sc 3d and Al 3p. A shell may have gaps between its marks, so its centre is a mean and needn't be a level. Weight in a distant band can pull a mark far out, and the centre too.", "Densities of states are of both spins, and are converged to about 5%, except beside narrow peaks and in dips. Those at the Fermi level are averaged over about 0.1 eV, so beside a steep edge they take in its tail.", "The rest of the states lies in shells that aren't named, such as most elements' outer s, or in no orbital, as between the atoms. Most metals' empty p shells aren't projected on, so their neighbours' counts and shares take in part of that weight.", "The d shell of Sc is wide enough to take in part of the neighbours' states, so its weight in the filled states and at the Fermi level can be too high.", "The remaining notes are on the crystal's structure and ground state.", "r²SCAN puts the magnetic metals Cr, Fe and Co too low in energy beside many of their compounds, so one that has been made can seem unstable, most of all where that element is among its competing phases.", "r²SCAN can give a metal moments that are too large, or that the real one lacks, and can choose the wrong order."], "caution": "The crystal's structure or ground state is in some doubt; see the notes after the results.", "values": {"filled_shells": {"Sc 3d": {"electrons_per_atom": 1.9, "centre_eV": -2.08, "lower_mark_eV": -4.9, "upper_mark_eV": -0.4}, "Co 3d": {"electrons_per_atom": 7.8, "centre_eV": -2.72, "lower_mark_eV": -4.6, "upper_mark_eV": -1.0}, "Al 3p": {"electrons_per_atom": 2.6, "centre_eV": -2.98, "lower_mark_eV": -6.0, "upper_mark_eV": -0.8}}, "states_at_the_fermi_level_per_eV_per_atom": 0.65, "mean_states_per_eV_per_atom_in_ranges_from_the_fermi_level": {"−1.5 to 0 eV": 0.72, "−0.3 to 0 eV": 0.63, "0 to 0.3 eV": 0.65, "0 to 1.5 eV": 0.91}, "shares_at_the_fermi_level_percent": {"Co 3d": 60, "Sc 3d": 21, "Al 3p": 8, "the rest": 10}, "states_at_the_fermi_level_per_eV_per_atom_of_its_element": {"Sc 3d": 0.55, "Co 3d": 0.79, "Al 3p": 0.22}}, "structure": {"cell": {"a": 4.662, "b": 3.96, "c": 6.484}, "sites": [["Sc", "2e", 0.25, 0, 0.3059], ["Co", "2b", 0, 0.5, 0], ["Co", "2e", 0.25, 0, 0.8864], ["Al", "2f", 0.25, 0.5, 0.6459]], "relaxed_in": "r²SCAN", "starting_structure": "a guess, made by putting other elements into a known structure and scaling its cell"}, "ground_state": {"method": "r²SCAN", "program": "our DFT code", "energy_above_hull_meV_per_atom": 95, "magnetic_order": "ferromagnetic", "kind_of_order_is_decided_in_this_method": false}, "notes_on_the_results": {"notes": ["Within 1.5 eV of the Fermi level the density of states, per eV and atom and averaged over about 0.1 eV, is highest (1.15) at +0.75 eV. Within 1.5 eV of the Fermi level it is lowest (0.58) at −1.10 eV.", "The remaining notes are on the crystal's structure and ground state.", "Another structure of this formula, one from the Materials Project in space group Fm-3m, lies 90 meV per atom below the crystal.", "The magnetic order is undecided, since the lowest states are too close to rank with confidence."]}, "run_times": {"this_property": ["Our DFT code, r²SCAN single point with density of states (8 atoms, 432 k-points, 2,380-point k-mesh for the density of states, spin-polarised): 58 s on 16 vCPUs (Intel Xeon)."]}}